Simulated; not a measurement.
{"formula": "TaZnGa2", "space_group": "P4/mmm", "property": "electric field gradients and quadrupole couplings", "method": {"name": "r²SCAN", "program": "dft", "known_error": "In our tests on 74 crystals, 83 quadrupole couplings of various elements lay typically 10% from the measured ones, and within 25% four times in five, though small ones can be far off."}, "notes": ["The gradients are for atoms at rest. Vzz is the tensor's principal value of largest size. A coupling is the size of eQVzz/h, for the isotope's tabulated quadrupole moment Q (Stone, IAEA, INDC(NDS)-0833, 2021).", "Spin–orbit coupling is left out, which can move the gradients at and beside Ta. In our tests it moved some heavy elements' by next to nothing, and Bi's in Bi₂Se₃ by over half."], "caution": "Some of these results are doubtful; see the notes after them.", "values": {"sites": {"Ta": {"Vzz_1e21_V_per_m2": 1.79, "asymmetry": 0.0, "isotope": "181Ta", "quadrupole_coupling_size_MHz": 137, "highest_NQR_line_MHz": 29.4}, "Zn": {"Vzz_1e21_V_per_m2": 4.6, "asymmetry": 0.0, "isotope": "67Zn", "quadrupole_coupling_size_MHz": 13.6, "highest_NQR_line_MHz": 4.07}, "Ga": {"Vzz_1e21_V_per_m2": 8.12, "asymmetry": 0.35, "Vzz_axis": "at right angles to c", "isotope": "69Ga", "quadrupole_coupling_size_MHz": 33.6, "highest_NQR_line_MHz": 17.1}}}, "structure": {"cell": {"a": 3.981, "c": 3.859}, "sites": [["Ta", "1a", 0, 0, 0], ["Zn", "1c", 0.5, 0.5, 0], ["Ga", "2e", 0, 0.5, 0.5]], "relaxed_in": "r²SCAN", "starting_structure": "a calculated one from the Alexandria database"}, "ground_state": {"method": "r²SCAN", "program": "dft", "energy_above_hull_meV_per_atom": 116, "magnetic_order": "none"}, "notes_on_the_results": {"notes": ["By Löwdin's projections, Ga's p orbital along the axis of Vzz holds 0.74 electrons, and the two across it 0.88 each on average. These counts move charge from anions to cations, so they compare only between sites with like neighbours, and to about 0.03 electron. In our tests an imbalance of under 0.2 electron followed the gradient poorly.", "At Ta and Zn, a coarser mesh of k-points may change the gradient by up to a quarter, or by 0.04 × 10²¹ V/m² where it is small."]}, "run_times": {"this_property": ["r²SCAN single point with electric field gradients (4 atoms, 15,680 k-points): 12 s on 16 vCPUs (Intel Xeon).", "r²SCAN single point with electric field gradients (4 atoms, 6,300 k-points): 34 s on 4 vCPUs (Intel Xeon).", "r²SCAN single point (4 atoms, 3,528 k-points): 26 s on 4 vCPUs (Intel Xeon).", "Together these used 7.2 vCPU-minutes."]}}